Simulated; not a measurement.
{"formula": "Li4CrVTe2O12", "space_group": "P1", "property": "Bader charges", "method": {"name": "r²SCAN, with Bader's analysis of the density", "program": "our DFT code", "known_error": "In our tests on over 100 crystals, our DFT code's and VASP's mean charges of an element differed by 0.01 e in the median, and by about 0.3 e at most, in perchlorates, where our DFT code's match a calculation with all the electrons."}, "notes": ["Sites are numbered by element in the order of the structure's list, and are given only where an element's atoms differ by 0.05 e or more.", "A Bader charge is not an oxidation state: in a salt it's usually smaller, and in an alloy it also counts how the atoms share the space.", "Our own script averages the atoms' charges, and gives any maximum of the density on a bond between two like atoms of a non-metal or metalloid to those atoms.", "The values leave out spin–orbit coupling.", "The remaining notes are on the crystal's structure and ground state.", "r²SCAN can choose the wrong magnetic order, or give one to a crystal that really has none."], "caution": "The crystal's structure or ground state is in some doubt; see the notes after the results.", "values": {"mean_charges_e": {"Li": 0.9, "Cr": 1.94, "V": 2.38, "Te": 3.43, "O": -1.23}, "charges_of_unlike_sites_e": {"O1": -1.29, "O2": -1.26, "O3": -1.28, "O4": -1.27, "O5": -1.11, "O6": -1.26, "O7": -1.25, "O8": -1.28, "O9": -1.28, "O10": -1.14, "O11": -1.28, "O12": -1.08}, "mean_basin_volumes_Å3": {"Li": 2.9, "Cr": 7.7, "V": 6.4, "Te": 8.6, "O": 12.6}}, "structure": {"cell": {"a": 5.018, "b": 5.294, "c": 7.309, "alpha": 94.05, "beta": 89.99, "gamma": 90.25}, "sites": [["Li", "1a", 0, 0, 0], ["Li", "1a", 0.0001, 0.0195, 0.5087], ["Li", "1a", 0.495, 0.4962, 0.517], ["Li", "1a", 0.5004, 0.5158, 0.9882], ["Cr", "1a", 0.4999, 0.0832, 0.7136], ["V", "1a", 0.0008, 0.5662, 0.2258], ["Te", "1a", 0.0062, 0.5882, 0.7229], ["Te", "1a", 0.4954, 0.0721, 0.2123], ["O", "1a", 0.1276, 0.609, 0.9688], ["O", "1a", 0.1717, 0.9111, 0.2695], ["O", "1a", 0.1897, 0.2909, 0.6396], ["O", "1a", 0.3004, 0.7774, 0.6369], ["O", "1a", 0.3043, 0.4123, 0.2694], ["O", "1a", 0.3738, 0.1165, 0.9708], ["O", "1a", 0.6258, 0.1111, 0.4533], ["O", "1a", 0.6827, 0.417, 0.762], ["O", "1a", 0.6956, 0.7841, 0.1362], ["O", "1a", 0.8074, 0.2949, 0.1453], ["O", "1a", 0.8299, 0.9072, 0.7607], ["O", "1a", 0.8762, 0.5978, 0.4478]], "relaxed_in": "r²SCAN", "starting_structure": "a calculated one from the Alexandria database"}, "ground_state": {"method": "r²SCAN", "program": "our DFT code", "energy_above_hull_meV_per_atom": 56, "magnetic_order": "ferromagnetic", "kind_of_order_is_decided_in_this_method": false}, "notes_on_the_results": {"notes": ["The remaining notes are on the crystal's structure and ground state.", "The magnetic order is undecided, since the lowest states are too close to rank with confidence.", "Without a U, the gap in r²SCAN of a compound with moments on an open d shell can be several times too narrow."]}, "run_times": {"this_property": ["Our DFT code, r²SCAN single point with Bader charges (20 atoms, 192 k-points, spin-polarised): 78 s on 16 vCPUs (Intel Xeon)."]}}